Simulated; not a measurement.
{"formula": "SrLaMgTaO6", "space_group": "Pc", "property": "point defect", "of": {"defect": "W on Ta's site"}, "method": {"name": "r²SCAN supercell at one k-point, searched from several starting structures in PBEsol, relaxed in VASP, given its energies by single points in our DFT code, corrected for its size, and set against HSE06's band edges", "program": "VASP 6.6.1 for the supercells' structures, with our DFT code for their energies, our DFT code for the band edges and the permittivity, and pydefect 0.10.1 for the correction", "known_error": "Twenty donors' levels were 0.15 eV from measured ones on average, but the seven deeper than 0.1 eV were 0.4 off and the worst 1.4; formation energies were 0.5 eV off for Schottky and Frenkel pairs, nearly all in halides, and a like calculation of neutral oxygen vacancies was 0.8 eV off. All those tests but the oxygen vacancies' had VASP's energies for the supercells, and not our DFT code's. The cells weren't relaxed again in our DFT code, which would usually change the energies only slightly. A capture's relaxation and emission peak are more sensitive to that."}, "notes": ["Charges from +1 to −3 were calculated, in a supercell of 80 atoms whose images lie 11.3 Å apart. There, at one mean-value k-point, away from Γ, VASP relaxed 22 defect structures with PBEsol, and then, with r²SCAN, the best at each charge that the defect held. A relaxation stops, often at its first step in the second functional, once it is predicted to gain under 4 meV more in the first or 8 meV in the second, and that gain is counted. One that runs out of steps may have up to 50 meV left. The size correction (after Kumagai and Oba) uses a static permittivity of 23 to 25 by axis.", "Spin–orbit coupling is left out, though it is strong in the 5d shell of W, so any level or spin that involves that shell is less sure.", "The remaining notes are on the crystal's structure and ground state.", "In a wide-gap oxide of Ti, V, Nb, Ta, Mo or W, the gap in r²SCAN is typically 0 to 15% below the measured edge of absorption, by our tests."], "caution": "Some of these results are doubtful; see the notes after them.", "values": {"host_band_gap_eV": 5.8, "stable_charges": [1, 0, -1, -2], "transition_levels": [{"charges": "+1/0", "above_valence_band_eV": 4.16, "below_conduction_band_eV": 1.64}, {"charges": "0/-1", "above_valence_band_eV": 4.64, "below_conduction_band_eV": 1.16}, {"charges": "-1/-2", "above_valence_band_eV": 5.07, "below_conduction_band_eV": 0.73}], "formation_energy_with_fermi_level_at_valence_band_top_eV": {"+1": -3.54, "0": 0.62, "-1": 5.26, "-2": 10.32, "-3": 16.29}, "formation_energy_with_fermi_level_in_mid_gap_eV": -0.64, "growth_for_these_energies": {"favours_the_defect": "most", "chemical_potentials_from_elements_at_0_K_eV": {"W": 0.0, "Ta": -3.0}, "in_equilibrium_with": ["elemental W", "solid La₃Mg₂TaO₉ from the Materials Project", "solid La₂WO₆ from the Materials Project", "solid Sr₂MgWO₆ from the Materials Project"]}, "unpaired_electrons": {"+1": 0, "0": 1, "-1": 2, "-2": 3}, "capture_of_a_carrier": {"charge_before": 0, "captures": "hole", "zero_phonon_line_eV": 4.16, "relaxation_energy_eV": 1.01, "mean_phonon_energy_meV": 73, "huang_rhys_factor": 13.9, "classical_barrier_to_nonradiative_capture_eV": 2.45, "emission_peak_if_radiative_eV": 3.15, "emission_width_at_300_K_eV": 0.68}}, "structure": {"cell": {"a": 5.629, "b": 5.666, "c": 9.751, "beta": 125.24}, "sites": [["Sr", "2a", 0, 0.2248, 0], ["La", "2a", 0.4856, 0.2854, 0.4982], ["Mg", "2a", 0.2448, 0.248, 0.7501], ["Ta", "2a", 0.7448, 0.247, 0.2497], ["O", "2a", 0.0004, 0.4804, 0.7882], ["O", "2a", 0.068, 0.0427, 0.2914], ["O", "2a", 0.4407, 0.4652, 0.2169], ["O", "2a", 0.5013, 0.0345, 0.7092], ["O", "2a", 0.5651, 0.2691, 0.0067], ["O", "2a", 0.9074, 0.2355, 0.4943]], "relaxed_in": "r²SCAN", "starting_structure": "a calculated one from the Materials Project"}, "ground_state": {"method": "r²SCAN", "program": "our DFT code", "energy_above_hull_meV_per_atom": 0, "magnetic_order": "none"}, "notes_on_the_results": {"notes": ["Aligned by the mean electrostatic potential, HSE06's valence-band top lies 0.75 eV below r²SCAN's, and its conduction-band bottom 0.41 eV above r²SCAN's, whose gap is 4.65 eV with the supercell's settings. These values leave out spin–orbit coupling, which narrows the ground state's gap by 0.04 eV. Unless it is said below, a deep level stays put while those edges move, so its depth changes by that edge's shift.", "The formation energies and levels are from single points in our DFT code with r²SCAN, at the same k-point, on the structures that VASP relaxed: the perfect cell's and the defect's at charges of +1, 0, −1, −2 and −3. The elements' energies are our DFT code's too, as the chemical potentials are. The structures, the spins, the orbitals that decide which states count and the relaxation that follows a capture are VASP's. So are r²SCAN's own gap and band edges above, and the energy by which the perfect crystal traps a carrier, which therefore compares only roughly with the energies here.", "At a charge of +1, it has 6 O at 1.92 to 1.94 Å, where Ta had 6 O at 1.97 to 2.00 Å. At a charge of 0, with one unpaired electron and 79% of the atoms' spin on one W, it has 6 O at 1.96 to 2.00 Å, where Ta had 6 O at 1.97 to 2.00 Å. At a charge of −1, with two unpaired electrons and 80% of the atoms' spin on one W, it has 6 O at 2.01 to 2.06 Å, where Ta had 6 O at 1.97 to 2.00 Å. At a charge of −2, with three unpaired electrons and 79% of the atoms' spin on one W, it has 6 O at 2.09 Å, where Ta had 6 O at 1.97 to 2.00 Å.", "At a charge of 0 the defect can capture a hole from the valence-band top, which frees 4.16 eV. The atoms then move, by 2.5 amu^½ Å in mass-weighted distance, and give 1.01 eV to phonons, so the emission peaks at 3.15 eV. Of that relaxation, 0.40 eV is the correction for the cell's size, mostly for the ions' polarisation beyond it. The motion and its forces are only those within the cell. By the forces that set off that motion, the phonons' mean energy is 73 meV, and so the Huang–Rhys factor is 14. That makes the band 0.64 eV wide at half its height in the cold, and 0.68 eV at 300 K. The two states' parabolas cross 2.4 eV up, which is the classical barrier to capture without light. Any error in HSE06's gap passes into these energies. Stiff modes rule the phonons' mean energy, so the Huang–Rhys factor is a lower bound. This isn't the light of a transition within W's own d or f shells, which wasn't calculated. The hole is taken from its band's edge, though by this method it first traps itself in this crystal, by 0.72 eV, which would lower the zero-phonon line by as much. In our tests in GaN, this method's emission peaks were 0.15 to 0.9 eV too low.", "Where W has a partly filled d or f shell, its levels are less sure, since r²SCAN misplaces such a shell. Much of the conduction-band bottom lies on La, whose 4f levels r²SCAN misplaces, so the defect's levels are less sure than usual.", "O₂ is taken as no richer than at 1000 K and 1 bar, and all else is at 0 K. With the Fermi level less than 3.54 eV above the valence-band top, or less than 0.64 eV below the conduction-band bottom, its energy is below zero, so it would form until it had pushed the Fermi level back.", "By this method, the last electron at a charge of −2 is bound hardly more deeply, if at all, than one that traps itself in the perfect crystal, which gains 0.68 eV with its self-interaction avoided. So it may belong or pass to the host, and that charge may not be stable. Each charge's spin was chosen at a k-point that splits degenerate levels, and in PBEsol unless another came close there, so a higher one may be the true one. Only the nearest neighbours are listed, so longer bonds may be left out. In such a compound of Ta, HSE06's gap may be too wide as well as too narrow, and the levels' depths err with it. The edges' error also passes into the formation energies of charged states, and of those with a shallow or localised carrier."]}, "run_times": {"this_property": ["Our DFT code, r²SCAN single point (20 atoms, 36 k-points): 13 s on 4 vCPUs (Intel Xeon).", "Our DFT code, HSE06 single point with band energies (20 atoms, 24 k-points, bands at 2 k-points): 91 s on 16 vCPUs (AMD EPYC).", "Our DFT code, r²SCAN single point with band energies (20 atoms, 80 k-points, bands at 4 k-points): 25 s on 4 vCPUs (Intel Xeon).", "Our DFT code, r²SCAN DFPT Γ-point phonons, permittivity and Born charges with their ground state (20 atoms, 36 k-points, further k-points of its own for the field's response): 65 s on 16 vCPUs (AMD EPYC).", "pydefect, finite-size charge corrections, 25 runs: 2 to 3 s each on 4 vCPUs, summing to 54 s.", "Our DFT code, r²SCAN single point, 6 runs (80 atoms, 1 k-point): from 71 s to 1.8 min (both of those: spin-polarised, charged cell) on 4 vCPUs (Intel Xeon), summing to 8.5 min.", "Its runs, timed or not, include those on the perfect crystal, and any on an element, but not those behind its hull of competing phases."]}}